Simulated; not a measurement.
{"formula": "Ba2YPtO6", "space_group": "Fm-3m", "property": "plasma frequency and Fermi velocity", "method": {"name": "r²SCAN", "program": "The DFT code and BoltzTraP2 26.3.1", "known_error": "In our tests on 28 metals, its plasma frequencies missed the measured ones by 13% in the median and were mostly too high, most of all in the magnets Fe and FeSn, at 1.7 and 2.6 times the measured."}, "notes": ["BoltzTraP2 interpolated the bands from 145 irreducible k-points. The sums over the Fermi surface are at 300 K, without spin–orbit coupling. The plasma frequency is Drude's, unscreened. All electrons are taken to have one mean free path λ, which isn't calculated. Correlations that make electrons heavier are left out.", "These are the figures of the magnetic order that is given, and can change much with that order.", "The remaining notes are on the crystal's structure and ground state.", "Without a U, r²SCAN can turn an insulating oxide or halide with moments into a metal.", "The magnetic orders were compared without spin–orbit coupling, which is strong on Pt, and can change which is lowest.", "r²SCAN can give a metal moments that are too large, or that the real one lacks, and can choose the wrong order."], "caution": "The crystal's structure or ground state is in some doubt; see the notes after the results.", "structure": {"cell": {"a": 8.365}, "sites": [["Ba", "8c", 0.25, 0.25, 0.25], ["Y", "4a", 0, 0, 0], ["Pt", "4b", 0.5, 0.5, 0.5], ["O", "24e", 0.2635, 0, 0]], "relaxed_in": "r²SCAN", "starting_structure": "a calculated one from the Alexandria database"}, "values": {"plasma_frequency_eV": 1.58, "rms_fermi_velocity_1e5_m_per_s": 1.77, "resistivity_times_mean_free_path_1e-16_ohm_m2": 36.4, "spin_polarisation_of_current_percent": -100}, "ground_state": {"method": "r²SCAN", "program": "dft", "energy_above_hull_meV_per_atom": 0, "magnetic_order": "ferromagnetic"}, "notes_on_the_results": {"notes": ["The mean plasma frequency is 0.03 eV for the majority spin and 1.58 eV for the minority spin, which add in squares. In these sums the two spins have 0.00 and 0.45 states per eV and atom. With one relaxation time, the current's spin polarisation is 100%, in favour of the minority spin.", "The remaining notes are on the crystal's structure and ground state.", "The Pt ions lie on a symmetry axis and, by a rough count from the net moment, may have their d level partly filled. Uniform strains that split it led to no clearly lower state, but no run started from a Jahn–Teller distortion that alternates from ion to ion. So r²SCAN could have missed a gap that needs such a distortion, or an order of the orbitals or charges.", "Spin–orbit coupling takes the ground state's largest spin moment from 0.34 to 0.14 μB."]}, "run_times": {"this_property": ["r²SCAN single point with band energies, 5 runs (10 atoms, 1,024 k-points, spin-polarised): from 9 s (bands at 29 k-points) to 26 s (bands at 320 k-points) on 16 vCPUs (AMD EPYC), summing to 84 s.", "BoltzTraP2, band interpolation and Boltzmann transport, 3 runs (10 atoms, 5 bands): from 5 s (29 irreducible k-points) to 6 s (145 irreducible k-points) on 4 vCPUs (AMD EPYC), summing to 16 s.", "Together these used 23 vCPU-minutes."]}}